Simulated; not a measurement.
{"formula": "Ce4PuN5", "space_group": "I4/mmm", "property": "magnetic ground state among collinear orders", "method": {"name": "r²SCAN", "program": "dft", "known_error": "On compounds of Ce, Yb and the actinides in our tests, it told rightly whether a magnet has a net moment or is an antiferromagnet in 29 of 41, and gave moments to 30 of 43 that have no magnetic order."}, "notes": ["The moments are spins alone, and a site's is that within a sphere whose radius is about 0.4 of its atom's shortest bond.", "A label such as Ce1 counts that element's sites, in the structure's order.", "The values with spin–orbit coupling rest on a further run, with no atom moved and the spins started along c. All the others leave it out. A small change in an actinide's spin doesn't show that the coupling matters little.", "The polarisation is averaged over about 0.1 eV.", "r²SCAN leaves the 4f electron of trivalent Ce at the Fermi level, which can make an insulator a metal. A partly filled 4f shell has several states in r²SCAN, and a calculation can end in one that is up to 0.1 eV per atom above the lowest.", "A partly filled 5f shell has several states in r²SCAN, and a calculation can end in one that is up to 0.1 eV per atom above the lowest, with another gap and another ranking of the magnetic orders. In our tests, r²SCAN's volumes for metals with moments on plutonium ran from 6% too small to 10% too large.", "The moments on plutonium are the spins alone, without the orbital moment, which opposes the spin and is usually as large or larger. The real moments on plutonium, and their order, may be quite different, and in many such metals they vanish. With five 5f electrons plutonium's real moment is about 1 μB at most, and with six it is zero, so a larger spin here doesn't mean a larger real moment.", "DFT can miss strong correlation in the 5f bands of plutonium, so the real states at the Fermi level may be quite different.", "r²SCAN can give a metal moments that are too large, or that the real one lacks, and can choose the wrong order.", "The moment on Ce is the spin alone, without the orbital moment, which opposes the spin and is usually larger."], "caution": "Some of these results are doubtful; see the notes after them.", "values": {"magnetic_order": "ferromagnetic", "kind_of_order_is_decided_in_this_method": false, "net_moment_μB_per_formula_unit": 7.55, "magnetisation_T": 0.55, "site_moments_μB": {"Ce1": 0.58, "Ce2": 0.52, "Pu": 4.37, "N1": -0.21, "N2": -0.08, "N3": -0.05}, "spin_polarisation_at_fermi_level_percent": 63, "with_spin_orbit": {"sizes_of_spin_moments_μB": {"Ce": 0.54, "Pu": 4.15, "N": {"from": 0.05, "to": 0.19}}, "net_spin_moment_μB_per_formula_unit": 7.22}, "without_it_on_the_same_k_points": {"sizes_of_spin_moments_μB": {"Ce": 0.54, "Pu": 4.37, "N": {"from": 0.05, "to": 0.21}}, "net_spin_moment_μB_per_formula_unit": 7.5}, "list_of_orders": [{"order": "parallel spins", "energy_meV_per_magnetic_atom": 0}, {"order": "spins opposed in none of the Pu–Pu pairs at 3.57 Å, none at 5.05 Å, none of the Ce1–Ce2 pairs at 3.58 Å and all of the Ce1–Ce1 pairs at 3.59 Å", "energy_meV_per_magnetic_atom": 1.0}, {"order": "spins opposed in none of the Pu–Pu pairs at 3.57 Å, none at 5.05 Å, half of the Ce1–Ce2 pairs at 3.58 Å and all of the Ce1–Ce1 pairs at 3.59 Å", "energy_meV_per_magnetic_atom": 2.8}, {"order": "Ce opposed to Pu", "energy_meV_per_magnetic_atom": 9.2}, {"order": "spins opposed in half of the Pu–Pu pairs at 3.57 Å, all at 5.05 Å, half of the Ce1–Ce2 pairs at 3.58 Å and half of the Ce1–Ce1 pairs at 3.59 Å", "energy_meV_per_magnetic_atom": 11.7}]}, "structure": {"cell": {"a": 3.568, "c": 25.267}, "sites": [["Ce", "4e", 0, 0, 0.1995], ["Ce", "4e", 0, 0, 0.401], ["Pu", "2a", 0, 0, 0], ["N", "2b", 0, 0, 0.5], ["N", "4e", 0, 0, 0.0993], ["N", "4e", 0, 0, 0.3008]], "relaxed_in": "r²SCAN", "starting_structure": "a calculated one, made by putting other elements into a structure from the Materials Project or the Crystallography Open Database and relaxing it with the learned potential PET-OMat"}, "ground_state": {"method": "r²SCAN", "program": "dft", "energy_above_hull_meV_per_atom": 16}, "notes_on_the_results": {"notes": ["By their coarse meshes of k-points, the list's energies can be several meV off.", "The magnetic order is undecided, since the lowest states are too close to rank with confidence. One of them has opposed spins and no net moment, and the values are for another. The pairs of Pu spins that N bridges at over 140° are Pu–N–Pu at 5.05 Å (180°).", "This is the lowest state found from 24 collinear starts. The list's distances and energies, per Ce or Pu atom, are from rougher runs with fewer k-points, on the structure relaxed from parallel spins. With the full k-points, and relaxed only where that promised a gain, the best other state lies 0.7 meV per Ce or Pu atom higher. The list leaves out further states, from +4.5 up."]}}